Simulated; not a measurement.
{"formula": "MgSb2O4", "space_group": "P4_2/mbc", "property": "orbital make-up of the electronic states", "method": {"name": "r²SCAN, with Löwdin's projections of the states", "program": "our DFT code", "known_error": "In our tests on 61 crystals, our DFT code and VASP agreed within 0.05 eV on a centre and 1 point on a share nine times in ten, but another choice of orbitals often changes a share by 10 to 60% of itself, and typically moves a centre by 0.1 eV, or by 0.3 for an early metal's d and 0.7 for a metal's p."}, "notes": ["Our DFT code projects the states on free atoms' orbitals, made orthogonal by Löwdin's method, and our own script averages over energy, so counts and shares are approximate.", "A shell's centre is the mean energy of the middle 80% of its filled states, over all its element's atoms, and its marks are the means around their 10% and 90% points. Its count includes its share of the bonds, so a formally empty shell has one too.", "What a shell has below the lowest energy that is counted, as in the 2s bands of N, O and F, is left out, so its count can be short.", "Energies are from the valence-band top, and states are counted down to −12 eV, or −17 for Sb 5s. A shell may have gaps between its marks, so its centre is a mean and needn't be a level. Weight in a distant band can pull a mark far out, and the centre too.", "The shares of the highest filled and the lowest empty state are means over any states that are degenerate with them. Those within 0.3 eV can differ, since a flatter band nearby can outweigh that state.", "The rest of the states lies in shells that aren't named, such as most elements' outer s, or in no orbital, as between the atoms. Most metals' empty p shells aren't projected on, so their neighbours' counts and shares take in part of that weight.", "These states are calculated without spin–orbit coupling, which would split Sb 5p.", "The remaining notes are on the crystal's structure and ground state.", "The gap in r²SCAN is typically 20 to 30% too narrow, by our tests."], "values": {"filled_shells": {"Sb 5s": {"electrons_per_atom": 1.5, "centre_eV": -6.16, "lower_mark_eV": -9.3, "upper_mark_eV": -0.7}, "Sb 5p": {"electrons_per_atom": 1.6, "centre_eV": -3.5, "lower_mark_eV": -5.5, "upper_mark_eV": -0.8}, "O 2p": {"electrons_per_atom": 5.1, "centre_eV": -3.01, "lower_mark_eV": -6.2, "upper_mark_eV": -1.2}}, "shares_within_0.3_eV_of_the_valence_band_top_percent": {"O 2p": 57, "Sb 5s": 22, "Sb 5p": 18, "the rest": 3}, "shares_within_0.3_eV_of_the_conduction_band_bottom_percent": {"Sb 5p": 64, "O 2p": 18, "Sb 5s": 1, "the rest": 16}, "shares_of_the_highest_filled_state_percent": {"O 2p": 58, "Sb 5s": 22, "Sb 5p": 18, "the rest": 2}, "shares_of_the_lowest_empty_state_percent": {"Sb 5p": 62, "O 2p": 20, "the rest": 18}}, "structure": {"cell": {"a": 8.506, "c": 5.957}, "sites": [["Mg", "4d", 0, 0.5, 0.25], ["Sb", "8h", 0.1651, 0.1751, 0], ["O", "8g", 0.1773, 0.6773, 0.25], ["O", "8h", 0.1341, 0.4002, 0]], "relaxed_in": "r²SCAN", "starting_structure": "a calculated one from the Materials Project"}, "ground_state": {"method": "r²SCAN", "program": "our DFT code", "energy_above_hull_meV_per_atom": 0, "magnetic_order": "none"}, "run_times": {"this_property": ["Our DFT code, r²SCAN single point with density of states (28 atoms, 45 k-points, 490-point k-mesh for the density of states): 28 s on 16 vCPUs (AMD EPYC)."]}}